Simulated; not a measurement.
{"material": "monolayer MoSe₂ on Ru(10-11)", "family": "contacts to monolayer semiconductors", "design": {"channel": "MoSe2", "contact": "Ru", "face": "(10-11)"}, "system": "monolayer MoSe₂ on Ru(10-11)", "channel": "MoSe₂", "contact": "Ru", "contact_structure": "hcp", "contact_face": "(10-11)", "method": "One unstrained sheet on a slab of the contact, relaxed in r²SCAN+rVV10 by our DFT code, with 0.1 eV of Gaussian smearing, from a structure that the learned potential PET-MAD had chosen and relaxed. The free sheet's HSE06 band edges, with spin–orbit shifts from r²SCAN in VASP, are placed by the electrostatic potential at the sheet's innermost atoms. The values are the cells' weighted mean.", "check_against_measurements": {"summary": "Against published spectra of 18 monolayers on clean conductors (such as those of Bruix et al.), hole barriers were 0.20 eV off (root mean square, and 0.64 at worst), and the change from one channel to another 0.13 eV off, while three monolayer transistors' electron barriers (Xing et al. and Liu et al.) were 0.16 to 0.63 eV under the calculated ones. The change from one contact to another is much less sure: in those spectra it was 0.23 eV off, no better than predicting no change (0.20), and in devices, mostly of thicker flakes that were calculated as one sheet, it was 0.34 eV off against 0.42, a gain that rests on one laboratory's series, with only 5 of 14 large calculated changes measured at half their size or more. One more measured contact gave no result, as its relaxation didn't settle. A later comparison, with one spectrum each of MoSSe, WSSe, PtTe₂, phosphorene, arsenene and PbI₂ (such as that of Sakano et al.), was worse: their hole barriers were 0.38 eV off (0.73 for phosphorene), and a change of channel 0.41 eV, against 0.73 for predicting none. Beyond those, only the dichalcogenides of Mo and W, PtSe₂, InSe and GaSe were compared. The other properties, the metallic compounds and most of the other contacts weren't.", "properties": {"electron barrier": {"bar": "missed, with an error of 0.23 eV in a change of contact in spectra, against 0.20 for predicting no change, though it met the bar in devices and, over all the spectra, for a change of channel", "least_change_taken_as_resolved": "0.45 eV"}, "hole barrier": {"bar": "missed, with an error of 0.23 eV in a change of contact in spectra, against 0.20 for predicting no change, though it met the bar in devices and, over all the spectra, for a change of channel", "least_change_taken_as_resolved": "0.45 eV"}}, "failed": {"a barrier's change between two contacts, against spectra": "an error in a change of 0.23 eV, against a bar of 0.40 and 0.20 for predicting no change, though it beat that against devices"}}, "limits": "This is an ideal, clean and static contact to an undoped sheet, unlike a metal that is evaporated straight onto one. The free sheet's edges are moved rigidly, which leaves out the contact's screening of the gap and the mixing of their states. Barriers read from transistors can be far lower. Only pure Fe, Co and Ni have spin, and no charge density wave is looked for. The sheet can shift one thin slab's work function by up to about 0.3 eV.", "caution": "Some of these results are doubtful; see the notes after them.", "definitions": "The electron barrier is the sheet's conduction edge less the Fermi level, and the hole barrier the Fermi level less its valence edge. The spacing is between the two facing planes of atoms. The work of separation parts the two without letting either relax.", "free_sheet": {"structure": "2H", "lattice_A": [3.304, 3.304], "ionisation_energy_eV": 5.622, "electron_affinity_eV": 3.817}, "values": {"electron_barrier_eV": 0.842, "hole_barrier_eV": 0.963, "work_function_of_slab_underside_eV": 5.076, "vacuum_level_change_on_adding_sheet_eV": -0.493, "rigid_work_of_separation_J_per_m2": 1.49, "spacing_between_outer_planes_A": 2.269}, "cells": [{"contact_thickness": "10 planes", "contact_strains": [0.0214, -0.0354], "area_A2": 141.78, "weight": 0.5, "values": {"electron_barrier_eV": 0.843, "hole_barrier_eV": 0.962, "work_function_of_slab_underside_eV": 5.074, "vacuum_level_change_on_adding_sheet_eV": -0.492, "rigid_work_of_separation_J_per_m2": 1.493, "spacing_between_outer_planes_A": 2.269}, "largest_force_eV_per_A": 0.039, "structure_from_learned_potential": {"cell_A": [[-9.911, 0.0, 0.0], [4.955, -14.305, 0.0], [0.0, 0.0, 28.105]], "symbols": ["Mo", "Se", "Se", "Mo", "Se", "Se", "Mo", "Se", "Se", "Mo", "Se", "Se", "Mo", "Se", "Se", "Mo", "Se", "Se", "Mo", "Se", "Se", "Mo", "Se", "Se", "Mo", "Se", "Se", "Mo", "Se", "Se", "Mo", "Se", "Se", "Mo", "Se", "Se", "Mo", "Se", "Se", "Mo", "Se", "Se", "Mo", "Se", "Se", "Ru", "Ru", "Ru", "Ru", "Ru", "Ru", "Ru", "Ru", "Ru", "Ru", "Ru", "Ru", "Ru", "Ru", "Ru", "Ru", "Ru", "Ru", "Ru", "Ru", "Ru", "Ru", "Ru", "Ru", "Ru", "Ru", "Ru", "Ru", "Ru", "Ru", "Ru", "Ru", "Ru", "Ru", "Ru", "Ru", "Ru", "Ru", "Ru", "Ru", "Ru", "Ru", "Ru", "Ru", "Ru", "Ru", "Ru", "Ru", "Ru", "Ru", "Ru", "Ru", "Ru", "Ru", "Ru", "Ru", "Ru", "Ru", "Ru", "Ru", "Ru", "Ru", "Ru", "Ru", "Ru", "Ru", "Ru", "Ru", "Ru", "Ru", "Ru", "Ru", "Ru", "Ru", "Ru", "Ru", "Ru", "Ru", "Ru", "Ru", "Ru", "Ru", "Ru", "Ru", "Ru", "Ru", "Ru", "Ru", "Ru", "Ru", "Ru", "Ru", "Ru", "Ru", "Ru", "Ru", "Ru", "Ru", "Ru", "Ru", "Ru", "Ru", "Ru", "Ru", "Ru", "Ru", "Ru", "Ru", "Ru", "Ru"], "positions_A": [[-7.495, -24.5, 19.398], [-7.482, -22.628, 21.092], [-7.478, -22.572, 17.728], [-9.119, -21.692, 19.424], [-9.145, -19.762, 21.04], [-9.15, -19.799, 17.672], [-10.794, -18.835, 19.368], [-10.793, -16.912, 20.998], [-10.762, -16.889, 17.629], [-12.428, -15.92, 19.362], [-12.393, -14.061, 21.064], [-12.445, -13.97, 17.687], [-4.16, -24.538, 19.418], [-4.167, -22.616, 21.065], [-4.186, -22.609, 17.769], [-5.845, -21.653, 19.432], [-5.835, -19.741, 21.078], [-5.805, -19.746, 17.775], [-7.492, -18.804, 19.396], [-7.524, -16.919, 21.074], [-7.472, -16.903, 17.73], [-9.132, -15.958, 19.372], [-9.145, -14.055, 21.031], [-9.112, -14.022, 17.665], [-10.787, -13.077, 19.382], [-10.796, -11.175, 21.043], [-10.77, -11.121, 17.736], [-0.9, -24.579, 19.452], [-0.872, -22.64, 21.076], [-0.837, -22.701, 17.758], [-2.506, -21.676, 19.405], [-2.491, -19.78, 21.065], [-2.532, -19.786, 17.691], [-4.149, -18.827, 19.426], [-4.144, -16.896, 21.058], [-4.221, -16.914, 17.789], [-5.854, -15.962, 19.45], [-5.83, -14.053, 21.104], [-5.793, -14.081, 17.79], [-7.47, -13.097, 19.419], [-7.504, -11.214, 21.106], [-7.478, -11.221, 17.739], [-4.155, -13.112, 19.449], [-4.161, -11.187, 21.087], [-4.23, -11.224, 17.784], [-5.026, -1.303, 15.414], [-0.088, 0.007, 15.42], [-5.019, -3.895, 15.412], [-0.012, -2.609, 15.41], [-4.983, -6.502, 15.386], [-0.089, -5.22, 15.414], [-5.042, -9.083, 15.416], [-0.006, -7.816, 15.398], [-4.967, -11.698, 15.405], [-0.092, -10.422, 15.411], [-0.021, -13.004, 15.387], [-7.693, -1.299, 15.104], [-2.721, -0.005, 15.114], [-7.689, -3.905, 15.111], [-2.705, -2.601, 15.206], [-7.663, -6.494, 15.156], [-2.724, -5.201, 15.11], [2.224, -9.107, 15.1], [-2.701, -7.817, 15.201], [2.256, -11.688, 15.199], [-2.739, -10.402, 15.094], [-2.712, -13.016, 15.17], [-1.148, -14.305, 13.444], [3.808, -13.005, 13.444], [-6.104, -2.601, 13.444], [-1.148, -1.3, 13.444], [-6.104, -5.202, 13.444], [-1.148, -3.901, 13.444], [-6.104, -7.803, 13.444], [-1.148, -6.502, 13.444], [-6.104, -10.404, 13.444], [-1.148, -9.103, 13.444], [-1.148, -11.704, 13.444], [-8.773, 0.0, 13.123], [1.138, -13.005, 13.123], [-8.773, -2.601, 13.123], [-3.817, -1.3, 13.123], [1.138, -5.202, 13.123], [-3.817, -3.901, 13.123], [1.138, -7.803, 13.123], [-3.817, -6.502, 13.123], [1.138, -10.404, 13.123], [-3.817, -9.103, 13.123], [-3.817, -11.704, 13.123], [-2.296, -13.005, 11.35], [2.659, -11.704, 11.35], [-7.252, -1.3, 11.35], [2.659, -14.305, 11.35], [-7.252, -3.901, 11.35], [-2.296, -2.601, 11.35], [-7.252, -6.502, 11.35], [-2.296, -5.202, 11.35], [2.659, -9.103, 11.35], [-2.296, -7.803, 11.35], [-2.296, -10.404, 11.35], [-4.965, -13.005, 11.04], [-0.01, -11.704, 11.04], [-0.01, -1.3, 11.04], [-4.965, 0.0, 11.04], [-0.01, -3.901, 11.04], [-4.965, -2.601, 11.04], [-0.01, -6.502, 11.04], [-4.965, -5.202, 11.04], [-0.01, -9.103, 11.04], [-4.965, -7.803, 11.04], [-4.965, -10.404, 11.04], [-3.444, -11.704, 9.265], [1.511, -10.404, 9.265], [-3.444, -14.305, 9.265], [1.511, -13.005, 9.265], [-8.4, -2.601, 9.265], [-3.444, -1.3, 9.265], [1.511, -5.202, 9.265], [-3.444, -3.901, 9.265], [1.511, -7.803, 9.265], [-3.444, -6.502, 9.265], [-3.444, -9.103, 9.265], [3.798, -11.704, 8.972], [-1.158, -10.404, 8.972], [-1.158, 0.0, 8.972], [-1.158, -13.005, 8.972], [-1.158, -2.601, 8.972], [-6.113, -1.3, 8.972], [-1.158, -5.202, 8.972], [-6.113, -3.901, 8.972], [-1.158, -7.803, 8.972], [-6.113, -6.502, 8.972], [-6.113, -9.103, 8.972], [-4.592, -10.404, 7.258], [0.363, -9.103, 7.258], [-4.592, -13.005, 7.258], [0.363, -11.704, 7.258], [0.363, -1.3, 7.258], [0.363, -14.305, 7.258], [0.363, -3.901, 7.258], [-4.592, -2.601, 7.258], [0.363, -6.502, 7.258], [-4.592, -5.202, 7.258], [-4.592, -7.803, 7.258], [2.65, -10.404, 7.0], [-2.306, -9.103, 7.0], [2.65, -13.005, 7.0], [-2.306, -11.704, 7.0], [-2.306, -1.3, 7.0], [-7.261, 0.0, 7.0], [-2.306, -3.901, 7.0], [-7.261, -2.601, 7.0], [-2.306, -6.502, 7.0], [-7.261, -5.202, 7.0], [2.65, -7.803, 7.0]]}, "structure_after_dft": {"cell_A": [[-9.911, 0.0, 0.0], [4.955, -14.305, 0.0], [0.0, 0.0, 28.105]], "symbols": ["Mo", "Se", "Se", "Mo", "Se", "Se", "Mo", "Se", "Se", "Mo", "Se", "Se", "Mo", "Se", "Se", "Mo", "Se", "Se", "Mo", "Se", "Se", "Mo", "Se", "Se", "Mo", "Se", "Se", "Mo", "Se", "Se", "Mo", "Se", "Se", "Mo", "Se", "Se", "Mo", "Se", "Se", "Mo", "Se", "Se", "Mo", "Se", "Se", "Ru", "Ru", "Ru", "Ru", "Ru", "Ru", "Ru", "Ru", "Ru", "Ru", "Ru", "Ru", "Ru", "Ru", "Ru", "Ru", "Ru", "Ru", "Ru", "Ru", "Ru", "Ru", "Ru", "Ru", "Ru", "Ru", "Ru", "Ru", "Ru", "Ru", "Ru", "Ru", "Ru", "Ru", "Ru", "Ru", "Ru", "Ru", "Ru", "Ru", "Ru", "Ru", "Ru", "Ru", "Ru", "Ru", "Ru", "Ru", "Ru", "Ru", "Ru", "Ru", "Ru", "Ru", "Ru", "Ru", "Ru", "Ru", "Ru", "Ru", "Ru", "Ru", "Ru", "Ru", "Ru", "Ru", "Ru", "Ru", "Ru", "Ru", "Ru", "Ru", "Ru", "Ru", "Ru", "Ru", "Ru", "Ru", "Ru", "Ru", "Ru", "Ru", "Ru", "Ru", "Ru", "Ru", "Ru", "Ru", "Ru", "Ru", "Ru", "Ru", "Ru", "Ru", "Ru", "Ru", "Ru", "Ru", "Ru", "Ru", "Ru", "Ru", "Ru", "Ru", "Ru", "Ru", "Ru", "Ru", "Ru", "Ru"], "positions_A": [[-7.447, -24.485, 19.352], [-7.444, -22.624, 21.05], [-7.446, -22.563, 17.677], [-9.072, -21.682, 19.388], [-9.109, -19.748, 20.991], [-9.1, -19.784, 17.6], [-10.764, -18.839, 19.318], [-10.746, -16.914, 20.954], [-10.727, -16.883, 17.593], [-12.382, -15.906, 19.322], [-12.345, -14.052, 21.02], [-12.432, -13.97, 17.614], [-4.104, -24.537, 19.388], [-4.126, -22.615, 21.031], [-4.135, -22.616, 17.728], [-5.806, -21.656, 19.404], [-5.795, -19.736, 21.036], [-5.746, -19.743, 17.752], [-7.453, -18.783, 19.357], [-7.481, -16.912, 21.04], [-7.418, -16.9, 17.682], [-9.073, -15.962, 19.332], [-9.114, -14.05, 20.974], [-9.047, -14.044, 17.585], [-10.755, -13.086, 19.319], [-10.751, -11.184, 20.992], [-10.714, -11.109, 17.696], [-0.859, -24.575, 19.416], [-0.833, -22.632, 21.032], [-0.8, -22.69, 17.718], [-2.47, -21.66, 19.368], [-2.443, -19.777, 21.032], [-2.507, -19.786, 17.614], [-4.091, -18.823, 19.403], [-4.093, -16.886, 21.029], [-4.167, -16.917, 17.757], [-5.81, -15.964, 19.422], [-5.791, -14.041, 21.055], [-5.741, -14.075, 17.761], [-7.436, -13.082, 19.372], [-7.456, -11.213, 21.064], [-7.432, -11.214, 17.682], [-4.102, -13.104, 19.416], [-4.111, -11.175, 21.042], [-4.18, -11.212, 17.737], [-5.003, -1.306, 15.426], [-0.064, 0.005, 15.407], [-4.987, -3.888, 15.428], [0.02, -2.611, 15.425], [-4.969, -6.501, 15.401], [-0.066, -5.222, 15.399], [-5.01, -9.073, 15.402], [0.019, -7.818, 15.417], [-4.948, -11.696, 15.419], [-0.068, -10.43, 15.394], [-0.008, -12.996, 15.406], [-7.654, -1.291, 15.112], [-2.705, -0.006, 15.118], [-7.648, -3.909, 15.124], [-2.668, -2.603, 15.194], [-7.632, -6.481, 15.152], [-2.704, -5.201, 15.11], [2.259, -9.107, 15.108], [-2.67, -7.822, 15.196], [2.291, -11.684, 15.188], [-2.705, -10.4, 15.099], [-2.686, -13.023, 15.165], [-1.148, -14.305, 13.456], [3.808, -13.005, 13.456], [-6.104, -2.601, 13.456], [-1.148, -1.3, 13.456], [-6.104, -5.202, 13.456], [-1.148, -3.901, 13.456], [-6.104, -7.803, 13.456], [-1.148, -6.502, 13.456], [-6.104, -10.404, 13.456], [-1.148, -9.103, 13.456], [-1.148, -11.704, 13.456], [-8.773, 0.0, 13.12], [1.138, -13.005, 13.12], [-8.773, -2.601, 13.12], [-3.817, -1.3, 13.12], [1.138, -5.202, 13.12], [-3.817, -3.901, 13.12], [1.138, -7.803, 13.12], [-3.817, -6.502, 13.12], [1.138, -10.404, 13.12], [-3.817, -9.103, 13.12], [-3.817, -11.704, 13.12], [-2.296, -13.005, 11.372], [2.659, -11.704, 11.372], [-7.252, -1.3, 11.372], [2.659, -14.305, 11.372], [-7.252, -3.901, 11.372], [-2.296, -2.601, 11.372], [-7.252, -6.502, 11.372], [-2.296, -5.202, 11.372], [2.659, -9.103, 11.372], [-2.296, -7.803, 11.372], [-2.296, -10.404, 11.372], [-4.965, -13.005, 11.057], [-0.01, -11.704, 11.057], [-0.01, -1.3, 11.057], [-4.965, 0.0, 11.057], [-0.01, -3.901, 11.057], [-4.965, -2.601, 11.057], [-0.01, -6.502, 11.057], [-4.965, -5.202, 11.057], [-0.01, -9.103, 11.057], [-4.965, -7.803, 11.057], [-4.965, -10.404, 11.057], [-3.444, -11.704, 9.287], [1.511, -10.404, 9.287], [-3.444, -14.305, 9.287], [1.511, -13.005, 9.287], [-8.4, -2.601, 9.287], [-3.444, -1.3, 9.287], [1.511, -5.202, 9.287], [-3.444, -3.901, 9.287], [1.511, -7.803, 9.287], [-3.444, -6.502, 9.287], [-3.444, -9.103, 9.287], [3.798, -11.704, 8.985], [-1.158, -10.404, 8.985], [-1.158, 0.0, 8.985], [-1.158, -13.005, 8.985], [-1.158, -2.601, 8.985], [-6.113, -1.3, 8.985], [-1.158, -5.202, 8.985], [-6.113, -3.901, 8.985], [-1.158, -7.803, 8.985], [-6.113, -6.502, 8.985], [-6.113, -9.103, 8.985], [-4.592, -10.404, 7.302], [0.363, -9.103, 7.302], [-4.592, -13.005, 7.302], [0.363, -11.704, 7.302], [0.363, -1.3, 7.302], [0.363, -14.305, 7.302], [0.363, -3.901, 7.302], [-4.592, -2.601, 7.302], [0.363, -6.502, 7.302], [-4.592, -5.202, 7.302], [-4.592, -7.803, 7.302], [2.65, -10.404, 7.037], [-2.306, -9.103, 7.037], [2.65, -13.005, 7.037], [-2.306, -11.704, 7.037], [-2.306, -1.3, 7.037], [-7.261, 0.0, 7.037], [-2.306, -3.901, 7.037], [-7.261, -2.601, 7.037], [-2.306, -6.502, 7.037], [-7.261, -5.202, 7.037], [2.65, -7.803, 7.037]]}}, {"contact_thickness": "12 planes", "contact_strains": [0.0214, -0.0354], "area_A2": 141.78, "weight": 0.5, "values": {"electron_barrier_eV": 0.841, "hole_barrier_eV": 0.964, "work_function_of_slab_underside_eV": 5.078, "vacuum_level_change_on_adding_sheet_eV": -0.495, "rigid_work_of_separation_J_per_m2": 1.488, "spacing_between_outer_planes_A": 2.269}, "largest_force_eV_per_A": 0.028, "structure_from_learned_potential": {"cell_A": [[-9.911, 0.0, 0.0], [4.955, -14.305, 0.0], [0.0, 0.0, 30.172]], "symbols": ["Mo", "Se", "Se", "Mo", "Se", "Se", "Mo", "Se", "Se", "Mo", "Se", "Se", "Mo", "Se", "Se", "Mo", "Se", "Se", "Mo", "Se", "Se", "Mo", "Se", "Se", "Mo", "Se", "Se", "Mo", "Se", "Se", "Mo", "Se", "Se", "Mo", "Se", "Se", "Mo", "Se", "Se", "Mo", "Se", "Se", "Mo", "Se", "Se", "Ru", "Ru", "Ru", "Ru", "Ru", "Ru", "Ru", "Ru", "Ru", "Ru", "Ru", "Ru", "Ru", "Ru", "Ru", "Ru", "Ru", "Ru", "Ru", "Ru", "Ru", "Ru", "Ru", "Ru", "Ru", "Ru", "Ru", "Ru", "Ru", "Ru", "Ru", "Ru", "Ru", "Ru", "Ru", "Ru", "Ru", "Ru", "Ru", "Ru", "Ru", "Ru", "Ru", "Ru", "Ru", "Ru", "Ru", "Ru", "Ru", "Ru", "Ru", "Ru", "Ru", "Ru", "Ru", "Ru", "Ru", "Ru", "Ru", "Ru", "Ru", "Ru", "Ru", "Ru", "Ru", "Ru", "Ru", "Ru", "Ru", "Ru", "Ru", "Ru", "Ru", "Ru", "Ru", "Ru", "Ru", "Ru", "Ru", "Ru", "Ru", "Ru", "Ru", "Ru", "Ru", "Ru", "Ru", "Ru", "Ru", "Ru", "Ru", "Ru", "Ru", "Ru", "Ru", "Ru", "Ru", "Ru", "Ru", "Ru", "Ru", "Ru", "Ru", "Ru", "Ru", "Ru", "Ru", "Ru", "Ru", "Ru", "Ru", "Ru", "Ru", "Ru", "Ru", "Ru", "Ru", "Ru", "Ru", "Ru", "Ru", "Ru", "Ru", "Ru", "Ru", "Ru", "Ru", "Ru", "Ru", "Ru", "Ru", "Ru"], "positions_A": [[-7.469, -20.824, 21.488], [-7.499, -18.938, 23.171], [-7.48, -18.951, 19.801], [-9.114, -17.96, 21.488], [-9.118, -16.035, 23.13], [-9.148, -16.034, 19.841], [-10.803, -15.077, 21.503], [-10.791, -13.166, 23.148], [-10.76, -13.175, 19.844], [-12.446, -12.229, 21.465], [-12.48, -10.345, 23.144], [-12.429, -10.331, 19.8], [-4.157, -20.84, 21.517], [-4.167, -18.913, 23.151], [-4.229, -18.955, 19.843], [-5.856, -18.002, 21.509], [-5.829, -16.06, 23.129], [-5.794, -16.117, 19.809], [-7.463, -15.092, 21.462], [-7.442, -13.201, 23.126], [-7.489, -13.193, 19.748], [-9.105, -12.25, 21.494], [-9.1, -10.321, 23.128], [-9.18, -10.34, 19.858], [-10.811, -9.39, 21.52], [-10.786, -7.478, 23.172], [-10.75, -7.511, 19.858], [-0.881, -20.8, 21.459], [-0.886, -18.896, 23.118], [-0.86, -18.85, 19.814], [-2.542, -17.924, 21.466], [-2.536, -16.047, 23.156], [-2.522, -16.0, 19.796], [-4.166, -15.108, 21.48], [-4.193, -13.184, 23.101], [-4.187, -13.21, 19.716], [-5.836, -12.252, 21.428], [-5.84, -10.333, 23.065], [-5.808, -10.299, 19.704], [-7.477, -9.338, 21.432], [-7.445, -7.481, 23.139], [-7.49, -7.388, 19.76], [-4.177, -9.378, 21.443], [-4.189, -7.475, 23.104], [-4.161, -7.439, 19.755], [-4.962, -1.314, 17.466], [-0.032, -0.002, 17.454], [-5.049, -3.921, 17.477], [-0.085, -2.582, 17.48], [-4.972, -6.505, 17.454], [-0.013, -5.195, 17.468], [-5.029, -9.106, 17.477], [-0.088, -7.792, 17.487], [-5.013, -11.697, 17.479], [-0.013, -10.41, 17.476], [-0.088, -13.02, 17.482], [-7.656, -1.314, 17.268], [-2.712, 0.007, 17.213], [-7.692, -3.899, 17.162], [-2.732, -2.604, 17.165], [-7.665, -6.515, 17.244], [-2.699, -5.186, 17.261], [2.217, -9.103, 17.166], [-2.72, -7.808, 17.178], [2.224, -11.709, 17.186], [-2.704, -10.401, 17.272], [-2.722, -13.005, 17.179], [-1.148, -14.305, 15.512], [3.808, -13.005, 15.512], [-6.104, -2.601, 15.512], [-1.148, -1.3, 15.512], [-6.104, -5.202, 15.512], [-1.148, -3.901, 15.512], [-6.104, -7.803, 15.512], [-1.148, -6.502, 15.512], [-6.104, -10.404, 15.512], [-1.148, -9.103, 15.512], [-1.148, -11.704, 15.512], [-8.773, 0.0, 15.192], [1.138, -13.005, 15.192], [-8.773, -2.601, 15.192], [-3.817, -1.3, 15.192], [1.138, -5.202, 15.192], [-3.817, -3.901, 15.192], [1.138, -7.803, 15.192], [-3.817, -6.502, 15.192], [1.138, -10.404, 15.192], [-3.817, -9.103, 15.192], [-3.817, -11.704, 15.192], [-2.296, -13.005, 13.411], [2.659, -11.704, 13.411], [-7.252, -1.3, 13.411], [2.659, -14.305, 13.411], [-7.252, -3.901, 13.411], [-2.296, -2.601, 13.411], [-7.252, -6.502, 13.411], [-2.296, -5.202, 13.411], [2.659, -9.103, 13.411], [-2.296, -7.803, 13.411], [-2.296, -10.404, 13.411], [-4.965, -13.005, 13.097], [-0.01, -11.704, 13.097], [-0.01, -1.3, 13.097], [-4.965, 0.0, 13.097], [-0.01, -3.901, 13.097], [-4.965, -2.601, 13.097], [-0.01, -6.502, 13.097], [-4.965, -5.202, 13.097], [-0.01, -9.103, 13.097], [-4.965, -7.803, 13.097], [-4.965, -10.404, 13.097], [-3.444, -11.704, 11.366], [1.511, -10.404, 11.366], [-3.444, -14.305, 11.366], [1.511, -13.005, 11.366], [-8.4, -2.601, 11.366], [-3.444, -1.3, 11.366], [1.511, -5.202, 11.366], [-3.444, -3.901, 11.366], [1.511, -7.803, 11.366], [-3.444, -6.502, 11.366], [-3.444, -9.103, 11.366], [3.798, -11.704, 11.042], [-1.158, -10.404, 11.042], [-1.158, 0.0, 11.042], [-1.158, -13.005, 11.042], [-1.158, -2.601, 11.042], [-6.113, -1.3, 11.042], [-1.158, -5.202, 11.042], [-6.113, -3.901, 11.042], [-1.158, -7.803, 11.042], [-6.113, -6.502, 11.042], [-6.113, -9.103, 11.042], [-4.592, -10.404, 9.261], [0.363, -9.103, 9.261], [-4.592, -13.005, 9.261], [0.363, -11.704, 9.261], [0.363, -1.3, 9.261], [0.363, -14.305, 9.261], [0.363, -3.901, 9.261], [-4.592, -2.601, 9.261], [0.363, -6.502, 9.261], [-4.592, -5.202, 9.261], [-4.592, -7.803, 9.261], [2.65, -10.404, 8.973], [-2.306, -9.103, 8.973], [2.65, -13.005, 8.973], [-2.306, -11.704, 8.973], [-2.306, -1.3, 8.973], [-7.261, 0.0, 8.973], [-2.306, -3.901, 8.973], [-7.261, -2.601, 8.973], [-2.306, -6.502, 8.973], [-7.261, -5.202, 8.973], [2.65, -7.803, 8.973], [-5.74, -9.103, 7.26], [-0.785, -7.803, 7.26], [-5.74, -11.704, 7.26], [-0.785, -10.404, 7.26], [4.171, -14.305, 7.26], [-0.785, -13.005, 7.26], [-0.785, -2.601, 7.26], [-5.74, -1.3, 7.26], [-0.785, -5.202, 7.26], [-5.74, -3.901, 7.26], [-5.74, -6.502, 7.26], [1.502, -9.103, 7.0], [-3.454, -7.803, 7.0], [1.502, -11.704, 7.0], [-3.454, -10.404, 7.0], [1.502, -14.305, 7.0], [-3.454, -13.005, 7.0], [-3.454, -2.601, 7.0], [-8.409, -1.3, 7.0], [-3.454, -5.202, 7.0], [-8.409, -3.901, 7.0], [1.502, -6.502, 7.0]]}, "structure_after_dft": {"cell_A": [[-9.911, 0.0, 0.0], [4.955, -14.305, 0.0], [0.0, 0.0, 30.172]], "symbols": ["Mo", "Se", "Se", "Mo", "Se", "Se", "Mo", "Se", "Se", "Mo", "Se", "Se", "Mo", "Se", "Se", "Mo", "Se", "Se", "Mo", "Se", "Se", "Mo", "Se", "Se", "Mo", "Se", "Se", "Mo", "Se", "Se", "Mo", "Se", "Se", "Mo", "Se", "Se", "Mo", "Se", "Se", "Mo", "Se", "Se", "Mo", "Se", "Se", "Ru", "Ru", "Ru", "Ru", "Ru", "Ru", "Ru", "Ru", "Ru", "Ru", "Ru", "Ru", "Ru", "Ru", "Ru", "Ru", "Ru", "Ru", "Ru", "Ru", "Ru", "Ru", "Ru", "Ru", "Ru", "Ru", "Ru", "Ru", "Ru", "Ru", "Ru", "Ru", "Ru", "Ru", "Ru", "Ru", "Ru", "Ru", "Ru", "Ru", "Ru", "Ru", "Ru", "Ru", "Ru", "Ru", "Ru", "Ru", "Ru", "Ru", "Ru", "Ru", "Ru", "Ru", "Ru", "Ru", "Ru", "Ru", "Ru", "Ru", "Ru", "Ru", "Ru", "Ru", "Ru", "Ru", "Ru", "Ru", "Ru", "Ru", "Ru", "Ru", "Ru", "Ru", "Ru", "Ru", "Ru", "Ru", "Ru", "Ru", "Ru", "Ru", "Ru", "Ru", "Ru", "Ru", "Ru", "Ru", "Ru", "Ru", "Ru", "Ru", "Ru", "Ru", "Ru", "Ru", "Ru", "Ru", "Ru", "Ru", "Ru", "Ru", "Ru", "Ru", "Ru", "Ru", "Ru", "Ru", "Ru", "Ru", "Ru", "Ru", "Ru", "Ru", "Ru", "Ru", "Ru", "Ru", "Ru", "Ru", "Ru", "Ru", "Ru", "Ru", "Ru", "Ru", "Ru", "Ru", "Ru", "Ru", "Ru", "Ru"], "positions_A": [[-7.43, -20.813, 21.436], [-7.446, -18.938, 23.123], [-7.434, -18.945, 19.739], [-9.057, -17.961, 21.452], [-9.071, -16.034, 23.09], [-9.089, -16.044, 19.792], [-10.757, -15.079, 21.464], [-10.746, -13.16, 23.097], [-10.698, -13.173, 19.812], [-12.402, -12.209, 21.416], [-12.433, -10.338, 23.101], [-12.373, -10.328, 19.742], [-4.101, -20.828, 21.475], [-4.114, -18.9, 23.101], [-4.174, -18.94, 19.783], [-5.81, -17.996, 21.467], [-5.784, -16.051, 23.08], [-5.755, -16.111, 19.761], [-7.421, -15.08, 21.417], [-7.389, -13.196, 23.079], [-7.466, -13.194, 19.658], [-9.046, -12.246, 21.46], [-9.046, -10.313, 23.09], [-9.123, -10.341, 19.813], [-10.762, -9.391, 21.482], [-10.741, -7.467, 23.116], [-10.692, -7.505, 19.82], [-0.835, -20.805, 21.391], [-0.839, -18.905, 23.062], [-0.799, -18.84, 19.767], [-2.49, -17.91, 21.414], [-2.493, -16.043, 23.104], [-2.484, -15.994, 19.736], [-4.116, -15.102, 21.432], [-4.155, -13.172, 23.039], [-4.128, -13.197, 19.634], [-5.803, -12.254, 21.363], [-5.79, -10.337, 23.013], [-5.773, -10.287, 19.664], [-7.429, -9.326, 21.384], [-7.39, -7.471, 23.083], [-7.468, -7.386, 19.686], [-4.116, -9.38, 21.396], [-4.151, -7.472, 23.044], [-4.084, -7.463, 19.665], [-4.943, -1.315, 17.476], [-0.02, -0.0, 17.46], [-5.023, -3.928, 17.452], [-0.055, -2.57, 17.46], [-4.966, -6.499, 17.464], [-0.0, -5.191, 17.475], [-5.005, -9.113, 17.474], [-0.066, -7.795, 17.466], [-4.984, -11.693, 17.489], [0.014, -10.41, 17.48], [-0.068, -13.02, 17.46], [-7.629, -1.318, 17.249], [-2.681, 0.02, 17.199], [-7.658, -3.898, 17.159], [-2.697, -2.604, 17.167], [-7.644, -6.522, 17.226], [-2.669, -5.18, 17.24], [2.257, -9.097, 17.165], [-2.705, -7.809, 17.178], [2.262, -11.714, 17.186], [-2.67, -10.403, 17.252], [-2.702, -13.005, 17.172], [-1.148, -14.305, 15.513], [3.808, -13.005, 15.513], [-6.104, -2.601, 15.513], [-1.148, -1.3, 15.513], [-6.104, -5.202, 15.513], [-1.148, -3.901, 15.513], [-6.104, -7.803, 15.513], [-1.148, -6.502, 15.513], [-6.104, -10.404, 15.513], [-1.148, -9.103, 15.513], [-1.148, -11.704, 15.513], [-8.773, 0.0, 15.188], [1.138, -13.005, 15.188], [-8.773, -2.601, 15.188], [-3.817, -1.3, 15.188], [1.138, -5.202, 15.188], [-3.817, -3.901, 15.188], [1.138, -7.803, 15.188], [-3.817, -6.502, 15.188], [1.138, -10.404, 15.188], [-3.817, -9.103, 15.188], [-3.817, -11.704, 15.188], [-2.296, -13.005, 13.424], [2.659, -11.704, 13.424], [-7.252, -1.3, 13.424], [2.659, -14.305, 13.424], [-7.252, -3.901, 13.424], [-2.296, -2.601, 13.424], [-7.252, -6.502, 13.424], [-2.296, -5.202, 13.424], [2.659, -9.103, 13.424], [-2.296, -7.803, 13.424], [-2.296, -10.404, 13.424], [-4.965, -13.005, 13.104], [-0.01, -11.704, 13.104], [-0.01, -1.3, 13.104], [-4.965, 0.0, 13.104], [-0.01, -3.901, 13.104], [-4.965, -2.601, 13.104], [-0.01, -6.502, 13.104], [-4.965, -5.202, 13.104], [-0.01, -9.103, 13.104], [-4.965, -7.803, 13.104], [-4.965, -10.404, 13.104], [-3.444, -11.704, 11.392], [1.511, -10.404, 11.392], [-3.444, -14.305, 11.392], [1.511, -13.005, 11.392], [-8.4, -2.601, 11.392], [-3.444, -1.3, 11.392], [1.511, -5.202, 11.392], [-3.444, -3.901, 11.392], [1.511, -7.803, 11.392], [-3.444, -6.502, 11.392], [-3.444, -9.103, 11.392], [3.798, -11.704, 11.066], [-1.158, -10.404, 11.066], [-1.158, 0.0, 11.066], [-1.158, -13.005, 11.066], [-1.158, -2.601, 11.066], [-6.113, -1.3, 11.066], [-1.158, -5.202, 11.066], [-6.113, -3.901, 11.066], [-1.158, -7.803, 11.066], [-6.113, -6.502, 11.066], [-6.113, -9.103, 11.066], [-4.592, -10.404, 9.288], [0.363, -9.103, 9.288], [-4.592, -13.005, 9.288], [0.363, -11.704, 9.288], [0.363, -1.3, 9.288], [0.363, -14.305, 9.288], [0.363, -3.901, 9.288], [-4.592, -2.601, 9.288], [0.363, -6.502, 9.288], [-4.592, -5.202, 9.288], [-4.592, -7.803, 9.288], [2.65, -10.404, 8.992], [-2.306, -9.103, 8.992], [2.65, -13.005, 8.992], [-2.306, -11.704, 8.992], [-2.306, -1.3, 8.992], [-7.261, 0.0, 8.992], [-2.306, -3.901, 8.992], [-7.261, -2.601, 8.992], [-2.306, -6.502, 8.992], [-7.261, -5.202, 8.992], [2.65, -7.803, 8.992], [-5.74, -9.103, 7.312], [-0.785, -7.803, 7.312], [-5.74, -11.704, 7.312], [-0.785, -10.404, 7.312], [4.171, -14.305, 7.312], [-0.785, -13.005, 7.312], [-0.785, -2.601, 7.312], [-5.74, -1.3, 7.312], [-0.785, -5.202, 7.312], [-5.74, -3.901, 7.312], [-5.74, -6.502, 7.312], [1.502, -9.103, 7.041], [-3.454, -7.803, 7.041], [1.502, -11.704, 7.041], [-3.454, -10.404, 7.041], [1.502, -14.305, 7.041], [-3.454, -13.005, 7.041], [-3.454, -2.601, 7.041], [-8.409, -1.3, 7.041], [-3.454, -5.202, 7.041], [-8.409, -3.901, 7.041], [1.502, -6.502, 7.041]]}}], "notes_on_the_results": {"notes": ["the sheet is chemically bound, by over 1 J/m², so mixed states may lie in its gap, and the barriers only say where the free sheet's edges would lie"]}, "run_times": ["starting structure from the learned potential PET-MAD, 2 runs (155 to 177 atoms): 129 to 137 s each on 16 vCPUs (AMD EPYC).", "r²SCAN+rVV10 relaxation in our DFT code, 2 runs (155 to 177 atoms): 619 to 2,075 s each on 60 vCPUs (AMD EPYC).", "r²SCAN+rVV10 single point in our DFT code, 2 runs (155 to 177 atoms): 307 to 818 s each on 60 vCPUs (AMD EPYC, Intel Xeon).", "r²SCAN+rVV10 single points on the whole and its two parts in our DFT code, 2 runs (155 to 177 atoms): 306 to 579 s each on 60 vCPUs (AMD EPYC)."]}